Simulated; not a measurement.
{"formula": "TmYAg2Te4", "space_group": "Cmm2", "property": "refractive index and optical absorption", "method": {"name": "r²SCAN+rVV10 by independent particles, moved to HSE06's gap, without excitons, local fields, phonons or spin–orbit coupling", "program": "our DFT code", "known_error": "We have no test with 4f electrons held in the core, and in our tests on 54 other crystals with direct gaps over 1.2 eV, it missed the refractive index measured below the gap by 3% on average."}, "notes": ["If p, d or f levels of Te form a band edge, spin–orbit coupling mixes them, which can brighten a weak or forbidden transition, though not one that parity forbids, and can shrink the spread between polarisations. The 4f electrons of Tm are held in the core, so every transition from or to them is missing, and the real crystal can absorb light below these onsets.", "The onsets share the error of HSE06's gap. In our tests on 80 compounds of Cu or Ag, HSE06 missed the measured gap by 0.35 eV on average, and was usually too narrow.", "Coordinates of k are in the reciprocal axes of the conventional cell.", "The remaining notes are on the crystal's structure and ground state.", "Tm is calculated as trivalent, with its 4f electrons held in the core, so their moment and levels are left out. Its PAW file is pslibrary's, regenerated with an added f projector that was set by agreement with VASP.", "Tm's empty 4f level may really lie below the conduction band, and narrow the gap.", "r²SCAN+rVV10 puts Cu's and Ag's filled d levels too high, so such a compound's gap is typically 0.6 to 1.1 eV too narrow, and can close.", "The ground state's values with spin–orbit coupling are our DFT code's without it, plus the changes that VASP finds in r²SCAN, since our DFT code can't add it with our PAW files that hold 4f electrons in the core."], "caution": "Some of these results are doubtful; see the notes after them.", "structure": {"cell": {"a": 10.007, "b": 10.013, "c": 4.6}, "sites": [["Ag", "4c", 0.25, 0.25, 0], ["Tm", "2a", 0, 0, 0.2001], ["Y", "2b", 0, 0.5, 0.8027], ["Te", "4d", 0.2003, 0, 0.7132], ["Te", "4e", 0, 0.2951, 0.291]], "relaxed_in": "r²SCAN+rVV10", "starting_structure": "a calculated one from the Open Quantum Materials Database"}, "values": {"refractive_index_at_long_wavelengths": 3.07, "electronic_permittivity": 9.42, "refractive_index_at_589_nm": 3.72, "refractive_index_at_589_nm_by_polarisation": {"along a": 3.75, "along b": 3.75, "along c": 3.67}, "birefringence_at_long_wavelengths": 0.093, "birefringence_at_589_nm": 0.08, "abbe_number": null, "onset_of_direct_absorption_at_1_per_μm_eV": 1.94, "onset_above_band_gap_eV": 0.53, "onset_of_direct_absorption_at_10_per_μm_eV": 2.54, "direct_absorption_at_589_nm_per_μm": 2.4, "efficiency_of_an_ideal_solar_cell_0.5_μm_thick_by_direct_absorption_percent": 18.7}, "ground_state": {"method": "r²SCAN+rVV10", "program": "our DFT code", "energy_above_hull_meV_per_atom": 1, "magnetic_order_without_4f_moments": "none"}, "notes_on_the_results": {"notes": ["Every transition is moved up by 0.37 eV, which makes the least direct gap 1.44 eV, as in HSE06. The band gap in HSE06 is 1.41 eV, and without phonons nothing is absorbed between the two.", "The transition across r²SCAN+rVV10's least direct gap, at a point near k = (0, 0, 0.04), is forbidden or nearly so: its Kane energy 2|p|²/m is under 0.01 eV. The first transition at that point whose mean Kane energy is 1 eV or more lies 0.54 eV higher.", "Direct absorption that is under 1 per μm, but can still matter in a thick piece, begins at the least direct gap of 1.44 eV.", "Some polarisation reaches 1 per μm at 1.83 eV, and at 2.14 eV all of them do, a spread of 0.31 eV. By axis, it is first reached at 2.14 eV along a, 2.04 eV along b and 1.83 eV along c.", "Up to 8 eV, the mean ε₂, smoothed by 0.1 eV, has peaks of 14 at 2.8 eV and 13 at 3.5 eV.", "Light of 589 nm lies above the direct gap, so the index there is the real part of a complex one, which we haven't tested and which can change fast with the wavelength. The mean index rises by 1.3285 from 656 to 486 nm, for an Abbe number of 2.1, which doesn't count, since the crystal absorbs at or near those wavelengths.", "Sunlight (AM1.5G) offers 32.6 mA/cm² above the band gap of 1.41 eV, of which a film 500 nm thick on a mirror, with no reflection at its front, absorbs 18.5. With only the radiative loss of a perfect absorber with that gap, a film's efficiency would be 18.7%.", "Spin–orbit coupling, which is left out, narrows the least direct gap by an estimated 0.05 eV, and may move the onsets by as much."]}, "run_times": {"this_property": ["Our DFT code, HSE06 single point with band energies (8 atoms, 64 k-points, bands at 3 k-points): 2.0 min on 16 vCPUs (Intel Xeon).", "Our DFT code, r²SCAN+rVV10 single point with independent-particle optics (8 atoms, 64 k-points, 114 bands, k·p interpolation between the k-points): 59 s on 4 vCPUs (Intel Xeon).", "Our DFT code, r²SCAN+rVV10 single point with independent-particle optics (8 atoms, 64 k-points, 1 k-point for the optics, 24 empty bands): 35 s on 4 vCPUs (Intel Xeon).", "Together these used 38 vCPU-minutes."]}}